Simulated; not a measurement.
{"material": "amorphous Si₇₁B₁₃Al₈Sr₈ oxynitride with 62% N", "family": "silicate glasses and oxynitrides", "design": {"base": "Si", "second": "Al", "second_percent": 8, "third": "B", "third_percent": 13, "fourth": "Sr", "fourth_percent": 8, "nitrogen": 62}, "nominal_atomic_percent": {"Al": 3.35, "B": 5.45, "N": 36.01, "O": 22.07, "Si": 29.76, "Sr": 3.35}, "method": "One cell of this glass, which learned potentials quenched from the melt and DFT then relaxed. One cell's values scatter about the glass's. Springs kept the hot anions from pairing. So fast a quench leaves more disorder than a real glass has, and the composition may really crystallise or unmix. VASP then calculated the cells in r²SCAN+rVV10 at one k-point, without spin. A cell counts as relaxed if no force is over 0.15 eV/Å. A learned potential proposes how the ions follow a strain or a field, and directions in which it slides are pinned. That can leave one cell's modulus a fifth too high. The moduli are Voigt's averages, an upper bound. Neighbours are counted within 1.32 times the cation's usual distance to its three nearest anions, and their means are over the cations. The mean bond length averages each kind of bond's median. The formation energy is from the elements' crystals and molecules, whose runs had their own cutoff and k-meshes, with no correction. The electrons' responses are plain r²SCAN's. The spectrum is of independent electrons on a finer mesh, with the empty bands raised by HSE06's shift. Tauc's line is fitted where α is 30,000 to 200,000 per cm, and no gap is given where it ends well below the cells' lowest transitions. The index is at 633 nm, from ε∞ in a finite field, with that spectrum's dispersion.", "check_against_measurements": {"summary": "Against measurements on dense films and bulk glasses of oxides and oxynitrides, this method's mean error, and its root-mean-square error in a change, were: density 1% low and 5% (45 cases); Young's modulus 18% low and 21% (29 cases); index 1% high and 3% (34 cases); dielectric constant κ 3% low and 37% (76 cases); Tauc gap 13% low and 23% (31 cases, and 1 with no value). Over amorphous materials of all sorts, they were 1% high and 2% for 50 bond lengths, and 1% high and 13% for 53 coordination numbers. No formation energy or thermal conductivity was compared.", "properties": {"density": {"bar": "met", "least_change_taken_as_resolved": "12%"}, "Young's modulus": {"bar": "missed, with an error in a change of 21% (23% among films), against a bar of 11% and 64% for predicting no change", "least_change_taken_as_resolved": "26%"}, "refractive index": {"bar": "missed, with an error in a change of 4.1% among films, against a bar of 3.5% and 19% for predicting no change", "least_change_taken_as_resolved": "7%"}, "dielectric constant κ": {"bar": "missed, with an error in a change of 37% (45% among films), against a bar of 15% and 90% for predicting no change", "least_change_taken_as_resolved": "45%"}, "Tauc gap": {"bar": "missed, with an error in a change of 23%, against a bar of 9% and 39% for predicting no change", "least_change_taken_as_resolved": "26%"}, "mean bond length": {"bar": "missed, with an error in a change of 2.7% among films, against a bar of 2% and 22% for predicting no change", "least_change_taken_as_resolved": "4%"}, "mean coordination number": {"bar": "missed, with an error in a change of 13% (15% among films), against a bar of 10% and 69% for predicting no change", "least_change_taken_as_resolved": "17%"}}}, "caution": "Some of these results are doubtful; see the notes after them.", "atoms_in_the_cell": {"Al": 4, "B": 6, "N": 36, "O": 22, "Si": 29, "Sr": 3}, "density_g_per_cm3": 3.002, "youngs_modulus_gpa": 175.159, "mean_coordination": 4.214, "mean_bond_length_angstrom": 1.839, "formation_energy_ev_per_atom": -1.77, "static_dielectric_constant": 7.742, "refractive_index": 1.858, "tauc_gap_ev": 4.87, "bulk_modulus_gpa": 116.733, "shear_modulus_gpa": 70.068, "electronic_dielectric_constant": 3.369, "hse06_gap_between_levels_at_gamma_ev": 4.551, "failures": [], "structure_from_the_learned_potential": {"cubic_cell_side_angstrom": 10.521, "positions_angstrom": {"Al": [[0.486, 0.716, 1.364], [1.629, 3.441, 2.531], [7.227, 4.133, 0.735], [6.392, 10.193, 4.659]], "B": [[6.968, 9.289, 0.075], [6.04, 6.803, 0.418], [7.281, 3.568, 6.682], [2.837, 3.941, 0.436], [6.747, 1.399, 0.286], [2.601, 9.72, 0.421]], "N": [[5.453, 3.521, 3.493], [0.76, 8.961, 5.533], [9.637, 0.702, 8.183], [1.662, 1.562, 2.42], [3.353, 9.579, 1.781], [8.79, 6.206, 9.429], [5.135, 7.245, 3.212], [4.457, 1.222, 2.491], [3.581, 0.37, 10.343], [9.921, 6.621, 4.99], [5.991, 2.659, 0.725], [9.286, 8.339, 7.474], [5.356, 4.805, 8.032], [3.351, 7.684, 5.466], [9.666, 3.507, 9.071], [7.902, 4.792, 7.128], [1.359, 4.173, 0.647], [4.679, 9.392, 8.3], [8.986, 3.917, 1.211], [6.282, 0.029, 0.467], [7.127, 10.186, 7.337], [6.682, 7.351, 7.744], [4.885, 6.84, 10.087], [3.767, 4.095, 9.77], [5.937, 6.057, 5.405], [3.49, 2.729, 5.319], [3.37, 6.83, 8.231], [3.418, 3.753, 1.715], [6.33, 3.584, 5.686], [6.603, 8.094, 0.866], [5.662, 1.057, 5.599], [8.034, 9.04, 9.579], [5.465, 1.767, 8.498], [2.433, 10.189, 4.226], [7.974, 4.845, 3.671], [1.865, 4.907, 3.977]], "O": [[7.657, 2.342, 7.205], [10.448, 1.88, 0.124], [1.609, 7.524, 3.413], [9.516, 10.495, 2.099], [1.088, 6.793, 6.895], [6.425, 5.649, 1.024], [7.95, 1.547, 10.195], [6.15, 9.659, 3.028], [10.288, 0.87, 4.417], [3.27, 5.276, 6.252], [10.452, 3.475, 3.425], [7.11, 3.962, 9.5], [5.731, 8.737, 5.619], [1.161, 9.858, 0.566], [7.913, 7.605, 3.162], [3.08, 1.265, 7.833], [8.276, 2.1, 3.264], [8.106, 10.29, 4.522], [1.596, 3.469, 6.575], [2.757, 8.481, 10.178], [10.104, 6.186, 2.621], [1.295, 1.068, 6.249]], "Si": [[8.797, 6.36, 3.694], [4.189, 0.571, 8.802], [3.968, 8.08, 9.207], [4.975, 7.367, 4.853], [5.42, 3.412, 9.201], [5.167, 2.551, 4.942], [0.718, 6.171, 3.86], [8.677, 9.889, 8.101], [2.177, 8.551, 4.592], [2.531, 4.194, 5.356], [10.376, 7.725, 6.291], [10.361, 3.633, 0.18], [8.963, 3.568, 2.873], [4.798, 2.841, 2.048], [6.41, 8.133, 2.588], [6.399, 5.765, 7.056], [8.206, 7.526, 8.62], [2.514, 2.06, 6.586], [0.98, 0.045, 5.071], [4.652, 0.079, 1.181], [8.963, 0.614, 3.489], [2.697, 6.701, 6.726], [6.015, 8.882, 7.3], [6.433, 1.214, 7.142], [4.231, 5.58, 9.015], [9.328, 1.788, 9.369], [6.394, 4.684, 4.371], [2.892, 0.47, 2.778], [8.474, 4.709, 8.768]], "Sr": [[9.901, 2.631, 6.177], [9.806, 8.095, 0.883], [3.296, 6.687, 1.728]]}}, "structure_relaxed_by_dft": {"cubic_cell_side_angstrom": 10.523, "positions_angstrom": {"Al": [[0.474, 0.712, 1.364], [1.629, 3.432, 2.526], [7.221, 4.134, 0.724], [6.38, 10.192, 4.653]], "B": [[6.969, 9.297, 0.077], [6.053, 6.801, 0.416], [7.285, 3.571, 6.67], [2.828, 3.94, 0.435], [6.743, 1.399, 0.267], [2.595, 9.71, 0.434]], "N": [[5.457, 3.529, 3.489], [0.771, 8.961, 5.552], [9.653, 0.698, 8.178], [1.662, 1.555, 2.416], [3.351, 9.586, 1.793], [8.77, 6.202, 9.436], [5.141, 7.226, 3.205], [4.462, 1.23, 2.497], [3.586, 0.366, 10.344], [9.93, 6.628, 4.992], [5.97, 2.664, 0.693], [9.294, 8.336, 7.483], [5.363, 4.805, 8.05], [3.368, 7.68, 5.468], [9.674, 3.509, 9.071], [7.909, 4.796, 7.116], [1.347, 4.171, 0.657], [4.671, 9.401, 8.29], [8.974, 3.909, 1.218], [6.285, 0.032, 0.471], [7.133, 10.188, 7.326], [6.682, 7.358, 7.74], [4.893, 6.853, 10.088], [3.751, 4.1, 9.767], [5.946, 6.065, 5.412], [3.488, 2.726, 5.313], [3.384, 6.835, 8.229], [3.414, 3.755, 1.714], [6.325, 3.591, 5.685], [6.62, 8.093, 0.867], [5.663, 1.057, 5.594], [8.033, 9.044, 9.577], [5.478, 1.759, 8.502], [2.438, 10.207, 4.249], [7.984, 4.848, 3.684], [1.876, 4.91, 3.969]], "O": [[7.668, 2.338, 7.188], [10.442, 1.878, 0.13], [1.616, 7.534, 3.427], [9.509, 10.502, 2.102], [1.1, 6.78, 6.874], [6.414, 5.635, 1.025], [7.954, 1.545, 10.187], [6.13, 9.651, 3.025], [10.279, 0.86, 4.433], [3.291, 5.269, 6.258], [10.458, 3.472, 3.436], [7.128, 3.954, 9.49], [5.733, 8.74, 5.613], [1.15, 9.849, 0.581], [7.919, 7.608, 3.169], [3.075, 1.292, 7.845], [8.279, 2.105, 3.28], [8.095, 10.279, 4.519], [1.593, 3.484, 6.573], [2.758, 8.475, 10.189], [10.115, 6.189, 2.622], [1.278, 1.086, 6.259]], "Si": [[8.804, 6.363, 3.702], [4.189, 0.573, 8.801], [3.969, 8.086, 9.21], [4.985, 7.362, 4.848], [5.421, 3.406, 9.22], [5.171, 2.551, 4.939], [0.725, 6.174, 3.867], [8.68, 9.894, 8.103], [2.193, 8.563, 4.609], [2.544, 4.2, 5.35], [10.382, 7.725, 6.299], [10.349, 3.632, 0.184], [8.965, 3.574, 2.882], [4.797, 2.849, 2.046], [6.415, 8.127, 2.588], [6.404, 5.764, 7.063], [8.206, 7.528, 8.622], [2.511, 2.067, 6.586], [0.977, 0.043, 5.089], [4.655, 0.078, 1.183], [8.956, 0.611, 3.497], [2.711, 6.698, 6.725], [6.017, 8.888, 7.298], [6.442, 1.213, 7.138], [4.235, 5.58, 9.024], [9.334, 1.786, 9.36], [6.392, 4.696, 4.374], [2.899, 0.477, 2.796], [8.479, 4.708, 8.756]], "Sr": [[9.907, 2.667, 6.151], [9.785, 8.107, 0.88], [3.294, 6.685, 1.734]]}}, "notes_on_the_results": {"known_limit": "Over the 6 cells of amorphous Si₇₁B₁₃Al₈Sr₈ oxynitride with 62% N, 3 of the 33 B atoms have only two neighbours. The learned potential's fast quench often leaves such atoms, so boron's coordination here, and the properties that depend on it, needn't be a real glass's."}, "run_times": ["melt and quench on the learned potential PET-MAD-S 1.6 (with VASP's single points, to correct its pressure), 6 runs (98 to 103 atoms): 6,664 to 6,924 s each on 4 vCPUs (AMD EPYC).", "r²SCAN+rVV10 relaxation in VASP, 6 runs (98 to 103 atoms): 369 to 1,473 s each on 16 vCPUs (AMD EPYC).", "r²SCAN response to a field in VASP, 4 runs (100 to 103 atoms): 709 to 1,687 s each on 16 vCPUs (AMD EPYC).", "r²SCAN+rVV10 force constants in VASP, 4 runs (100 to 103 atoms): 497 to 625 s each on 16 vCPUs (AMD EPYC).", "r²SCAN+rVV10 elastic constants in VASP, 6 runs (98 to 103 atoms): 893 to 1,171 s each on 16 vCPUs (AMD EPYC).", "HSE06 levels in VASP, 4 runs (100 to 103 atoms): 98 to 254 s each on 16 vCPUs (AMD EPYC).", "r²SCAN optical spectrum in VASP, 4 runs (100 to 103 atoms): 520 to 845 s each on 16 vCPUs (AMD EPYC)."]}